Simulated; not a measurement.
{"property": "adsorption energy beyond DFT", "adsorbate": "NH2", "adsorbate_name": "amino radical", "adsorbate_formula": "H2N", "surface": "bare Cu(111)", "series": ["Adsorption of NHx on bare Cu(111), changing the number of H", "Adsorption of the radicals CH3, NH2, OH and F on bare Cu(111), changing the element", "Adsorption of NH2 on the close-packed faces of bare metals, changing the metal", "Adsorption of NH2 on bare Cu, changing the face", "Adsorption of NH2 on the metals, nitrides and oxides that meet in selective deposition, changing the surface"], "definition": "The energy of the slab with one adsorbate, less those of the relaxed clean slab and the free adsorbate, so that a negative one means binding. It has no zero-point, thermal or spin–orbit term.", "slab": "The slab was cut from the bulk crystal, with 4 atomic layers. The lowest 2 are held at the bulk's places. Its cell has 64 Cu, and one adsorbate on one side, which is 1.14 per nm².", "structures": "A value beyond DFT is from single points on r²SCAN+rVV10's lattice and structures, and not at its own minimum. The structure with the adsorbate is the lowest found in which it stays whole, from poses that learned potentials proposed. Its N is bonded to 2 Cu of the surface.", "methods": {"RPA": "Exact exchange and the RPA's correlation on PBEsol's orbitals, with PAW, cutoffs of 570 eV for the orbitals and 200 eV for the response, and the DFT code's own corrections for that cutoff and for the mesh. It takes the whole slab, without spin, in a cell 22 Å high, with a shifted 2×2 mesh, and the free adsorbate in a box, spin-polarised, with 1 unpaired electron. The slab has Fermi–Dirac smearing of 0.1 eV.", "the functionals": "Plane-wave PAW DFT, with a dipole correction and Gaussian smearing of 0.2 eV, extrapolated to none. r²SCAN+rVV10 relaxed the slabs at a cutoff of 570 eV with a shifted 2×2 mesh, and their energies are single points with a shifted 4×4 mesh. rev-vdW-DF2, vdW-DF2 and RPBE each relaxed the lowest structure and its references again, with no search of its own (so a looser form may be lower in it) and with the slab scaled to its own lattice, at 510 eV (570 for vdW-DF2). The free adsorbate is in a box, at Γ with 0.01 eV of smearing. The DFT code's cutoffs are the middle of a smooth edge, and its single points have its search for lower electronic states. The slab's runs have no spin, and that with the adsorbate was tested for a magnetic state."}, "known_errors": {"beyond DFT": "Against 14 measured energies of H, O, I, CH₃, CO and NO on late transition metals, RPA erred by 0.12 eV (6%) on average, which met our marks; r²SCAN+rVV10 erred by 0.54 eV (27%) in the same cases. In tests of convergence alone, a finer mesh or a higher response cutoff moved the RPA by 0.01 eV (1%) on average.", "the functionals": "Against 21 measured energies of atoms, CH₃, CO and NO on late transition metals, most at a higher coverage than ours, r²SCAN+rVV10 failed our check. It missed them by 0.55 eV on average (23% of their mean), always binding too strongly, and changes between like cases by 0.14 eV (38%). The other methods' errors in the energies were 20% in rev-vdW-DF2, 8% in vdW-DF2 and 8% in RPBE. For CO and NO alone r²SCAN+rVV10's error was 51%, and it put CO on another site on 4 of 5 metals where it is measured on top. Against the RPA on its own structures, on Cu, Ru, Mo and TiN, r²SCAN+rVV10 bound molecules more strongly by 0.42 eV on average (44%, in 38 cases), and atoms and radicals by 0.45 eV (12%, in 17). rev-vdW-DF2 did so by 21% and 13%. In 70 random cases, two searches that were at least as thorough as this one differed by over 0.05 eV in five (by up to 1.2 eV, or about 50%), and in a sixth only one of them found a minimum with the molecule whole. So a lower structure is missed in a few per cent or more. In 25 cases, 1.3 to 2 times the area moved the energy by 0.02 eV on average (1%), and 0.19 at most. On ten metallic faces two more held layers moved CO's and O's energies by 0.06 eV on average (2%), and by 0.13 at most."}, "adsorption_energy_eV": {"RPA": -2.29, "r²SCAN+rVV10": -2.53, "rev-vdW-DF2": -2.53, "vdW-DF2": -2.09, "RPBE": -1.98}, "agreement": "All the methods agree on the sign.", "structure": {"about": "In Å, from the slab's nearest atom, with z along the outward normal.", "cell_ang": [[10.07, 0.0, 0.0], [-5.035, 8.721, 0.0], [0.0, 0.0, 23.0]], "adsorbate": ["N -0.68 -1.10 1.48", "H 0.02 -1.50 2.10", "H -1.39 -0.69 2.08"], "nearest_atoms_of_the_slab": ["Cu 0.00 0.00 0.00", "Cu -1.29 -2.24 0.00", "Cu -2.60 0.01 -0.18", "Cu 1.30 -2.24 -0.18", "Cu -1.29 2.17 -0.14", "Cu -3.82 -2.21 -0.14", "Cu 2.51 -0.02 -0.14", "Cu -0.01 -4.40 -0.14", "Cu -0.03 -1.48 -2.13", "Cu -1.26 0.69 -2.14"]}, "run_times": ["the RPA on PBEsol's orbitals, in the DFT code, 2 runs (64 to 67 atoms): 107 to 118 s each on one H200.", "the RPA on PBEsol's orbitals, for the free adsorbate, in the DFT code (3 atoms): 16 s on one H100."]}